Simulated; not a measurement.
{"formula": "Co5Pt", "space_group": "P4/mmm", "property": "magnetic moments under pressure", "method": {"name": "r²SCAN, from cells of slightly less and more volume with the shape and atoms relaxed, at 0 K", "program": "dft", "known_error": "In our tests of r²SCAN on three strongly magnetic metals, the net moment's fall with pressure was within 12% of the measured one in two of them, but three times too small in YFe₂, and in 29 crystals whose d ln m/d ln V was 1 or more, another meta-GGA found no magnetic order in half, and typically differed by a factor of two in the rest."}, "notes": ["The values leave out spin–orbit coupling.", "The remaining notes are on the crystal's structure and ground state.", "r²SCAN puts the magnetic metals Cr, Fe and Co too low in energy beside many of their compounds, so one that has been made can seem unstable, most of all where that element is among its competing phases.", "r²SCAN can give a metal moments that are too large, or that the real one lacks, and can choose the wrong order."], "caution": "Some of these results are doubtful; see the notes after them.", "structure": {"cell": {"a": 2.612, "c": 10.304}, "sites": [["Co", "1a", 0, 0, 0], ["Co", "2g", 0, 0, 0.3145], ["Co", "2h", 0.5, 0.5, 0.1579], ["Pt", "1d", 0.5, 0.5, 0.5]], "relaxed_in": "r²SCAN", "starting_structure": "a calculated one from the Alexandria database"}, "values": {"log_moment_slope_with_log_volume": null, "hydrostatic_bulk_modulus_GPa": null}, "ground_state": {"method": "r²SCAN", "program": "dft", "energy_above_hull_meV_per_atom": 73, "magnetic_order": "ferromagnetic"}, "notes_on_the_results": {"notes": ["Under pressure the cell's shape doesn't follow smoothly, so the numbers that follow may be far off, and don't count as results. With 2% less and more volume (steps of 0.02 in ln V), and the shape and atoms relaxed, in the same magnetic order, the pressure changes by +3.91 and −3.98 GPa, which is a bulk modulus of 197 GPa. Each 1% of volume changes a by 0.19% and c by 0.63%. The integral of the spin density's size, which is 1.86 μB per atom, changes by −1.02% when squeezed and by +0.73% when stretched, so d ln m/d ln V is 0.44. The net moment changes by −0.118 and +0.074 μB per formula unit.", "The remaining notes are on the crystal's structure and ground state.", "Another structure of this formula, one from Alexandria in space group P-62m, lies 26 meV per atom below the crystal."]}, "run_times": {"this_property": ["r²SCAN relaxation in a fixed cell, 7 runs (6 atoms, 1,200 k-points, spin-polarised): from 10 s to 30 s (both of those: 3 steps) on 16 vCPUs, summing to 2.1 min."]}}